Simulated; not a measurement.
{"formula": "BaPdScSe3", "space_group": "P2_1/m", "property": "electric field gradients and quadrupole couplings", "method": {"name": "r²SCAN+rVV10", "program": "dft", "known_error": "In our tests on 74 crystals, 83 quadrupole couplings of various elements lay typically 10% from the measured ones, and within 25% four times in five, though small ones can be far off."}, "notes": ["The gradients are for atoms at rest. Vzz is the tensor's principal value of largest size. A coupling is the size of eQVzz/h, for the isotope's tabulated quadrupole moment Q (Stone, IAEA, INDC(NDS)-0833, 2021). A site's number counts its element's sites in the structure's order."], "caution": "Some of these results are doubtful; see the notes after them.", "structure": {"cell": {"a": 8.36, "b": 4.033, "c": 9.325, "beta": 107.25}, "sites": [["Ba", "2e", 0.2101, 0.25, 0.2491], ["Pd", "2e", 0.0972, 0.25, 0.5774], ["Sc", "2e", 0.6809, 0.25, 0.1543], ["Se", "2e", 0.1091, 0.25, 0.8689], ["Se", "2e", 0.544, 0.25, 0.8511], ["Se", "2e", 0.7445, 0.25, 0.4553]], "relaxed_in": "r²SCAN+rVV10", "starting_structure": "a calculated one from the Alexandria database"}, "values": {"sites": {"Ba": {"Vzz_1e21_V_per_m2": -5.4, "asymmetry": 0.33, "isotope": "137Ba", "quadrupole_coupling_size_MHz": 30.8, "highest_NQR_line_MHz": 15.7}, "Pd": {"Vzz_1e21_V_per_m2": null}, "Sc": {"Vzz_1e21_V_per_m2": -1.02, "asymmetry": 0.88, "Vzz_axis": "at 16° to its shortest bond (to Se)", "isotope": "45Sc", "quadrupole_coupling_size_MHz": 5.4, "highest_NQR_line_MHz": 1.06}, "Se1": {"Vzz_1e21_V_per_m2": 8.1, "asymmetry": 0.53}, "Se2": {"Vzz_1e21_V_per_m2": -1.95, "asymmetry": 0.86}, "Se3": {"Vzz_1e21_V_per_m2": -19.5, "asymmetry": 0.65}}}, "ground_state": {"method": "r²SCAN+rVV10", "program": "dft", "energy_above_hull_meV_per_atom": 59, "magnetic_order": "none"}, "notes_on_the_results": {"notes": ["In 10²¹ V/m², Vzz comes out as −7.78 (asymmetry 0.76) at Pd. That isn't given as a value, since it's what is left of large parts that cancel, on which our codes have disagreed.", "At Ba, Se1, Se2 and Se3, a coarser mesh of k-points may change the gradient by up to a quarter, or by 0.04 × 10²¹ V/m² where it is small.", "Where the asymmetry is near 1, Vzz's sign and axis say little."]}, "run_times": {"this_property": ["r²SCAN+rVV10 single point with electric field gradients, 2 runs (12 atoms): 10 s (288 k-points) and 41 s (630 k-points) on 16 vCPUs."]}}